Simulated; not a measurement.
{"formula": "Co2RuZnN", "space_group": "P4/mmm", "property": "orbital make-up of the electronic states", "method": {"name": "r²SCAN, with Löwdin's projections of the states", "program": "our DFT code", "known_error": "In our tests on 61 crystals, our DFT code and VASP agreed within 0.05 eV on a centre and 1 point on a share nine times in ten, but another choice of orbitals often changes a share by 10 to 60% of itself, and typically moves a centre by 0.1 eV, or by 0.3 for an early metal's d and 0.7 for a metal's p."}, "notes": ["Our DFT code projects the states on free atoms' orbitals, made orthogonal by Löwdin's method, and our own script averages over energy, so counts and shares are approximate.", "A shell's centre is the mean energy of the middle 80% of its filled states, over all its element's atoms, and its marks are the means around their 10% and 90% points. Its count includes its share of the bonds, so a formally empty shell has one too.", "What a shell has below the lowest energy that is counted, as in the 2s bands of N, O and F, is left out, so its count can be short.", "In our tests against measurement (in arXiv:1505.05245 and arXiv:2007.11150), r²SCAN put the d states of Zn and Cd 1.6 to 3.2 eV too high.", "Energies are from the Fermi level, and states are counted down to −12 eV, or −17 for Zn 3d. A shell may have gaps between its marks, so its centre is a mean and needn't be a level. Weight in a distant band can pull a mark far out, and the centre too.", "Densities of states are of both spins, and are converged to about 5%, except beside narrow peaks and in dips. Those at the Fermi level are averaged over about 0.1 eV, so beside a steep edge they take in its tail.", "The rest of the states lies in shells that aren't named, such as most elements' outer s, or in no orbital, as between the atoms. Most metals' empty p shells aren't projected on, so their neighbours' counts and shares take in part of that weight.", "The remaining notes are on the crystal's structure and ground state.", "r²SCAN can give a metal moments that are too large, or that the real one lacks, and can choose the wrong order."], "values": {"filled_shells": {"Co 3d": {"electrons_per_atom": 7.8, "centre_eV": -2.27, "lower_mark_eV": -5.1, "upper_mark_eV": -0.7}, "Ru 4d": {"electrons_per_atom": 7.4, "centre_eV": -2.79, "lower_mark_eV": -7.0, "upper_mark_eV": -0.7}, "Zn 3d": {"electrons_per_atom": 10.0, "centre_eV": -7.21, "lower_mark_eV": -7.4, "upper_mark_eV": -6.7}, "N 2p": {"electrons_per_atom": 4.2, "centre_eV": -7.47, "lower_mark_eV": -9.0, "upper_mark_eV": -4.4}}, "states_at_the_fermi_level_per_eV_per_atom": 0.45, "mean_states_per_eV_per_atom_in_ranges_from_the_fermi_level": {"−1.5 to 0 eV": 1.1, "−0.3 to 0 eV": 0.42, "0 to 0.3 eV": 0.35, "0 to 1.5 eV": 0.64}, "shares_at_the_fermi_level_percent": {"Co 3d": 52, "Ru 4d": 33, "N 2p": 7, "the rest": 8}, "states_at_the_fermi_level_per_eV_per_atom_of_its_element": {"Co 3d": 0.59, "Ru 4d": 0.74, "Zn 3d": 0.004, "N 2p": 0.16}}, "structure": {"cell": {"a": 3.743, "c": 3.96}, "sites": [["Co", "2e", 0, 0.5, 0.5], ["Ru", "1a", 0, 0, 0], ["Zn", "1c", 0.5, 0.5, 0], ["N", "1b", 0, 0, 0.5]], "relaxed_in": "r²SCAN", "starting_structure": "a calculated one from the Alexandria database"}, "ground_state": {"method": "r²SCAN", "program": "our DFT code", "energy_above_hull_meV_per_atom": 48, "magnetic_order": "antiferromagnetic"}, "notes_on_the_results": {"notes": ["Within 1.5 eV of the Fermi level the density of states, per eV and atom and averaged over about 0.1 eV, is highest (2.04) at −0.75 eV. It stays above half of that from −1.58 to −0.58 eV, which reaches beyond those 1.5 eV. Within 1.5 eV of the Fermi level it is lowest (0.30) at +0.25 eV."]}, "run_times": {"this_property": ["Our DFT code, r²SCAN single point with density of states (10 atoms, 500 k-points, 2,916-point k-mesh for the density of states, spin-polarised): 41 s on 16 vCPUs (AMD EPYC)."]}}